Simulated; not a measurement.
{"formula": "CsLi2Sb", "space_group": "Pmmn", "property": "effective masses", "method": {"name": "r²SCAN+rVV10 without spin–orbit coupling or phonons, as the bare bands' conductivity masses, averaged over each edge's carriers at 300 K", "program": "The DFT code and BoltzTraP2 26.3.1", "known_error": "In our tests against HSE06 with spin–orbit coupling, r²SCAN's mean masses were 8% off for the electrons of 12 semiconductors and 13% off for the holes of nine, which were mostly too light."}, "notes": ["A carrier's mass is the harmonic mean over directions.", "The distance to the next band is the least at one k-point, among the states within 0.1 eV of the edge.", "Spin–orbit coupling on its heavy atoms can change the masses markedly.", "The remaining notes are on the crystal's structure and ground state.", "The gap in r²SCAN+rVV10 is typically 20 to 30% too narrow, by our tests."], "values": {"electron_mass_mₑ": 0.31, "electron_masses_by_direction_mₑ": {"along b": 0.25, "along c": 0.29, "along a": 0.45}, "electron_density_of_states_mass_mₑ": 0.3, "effective_density_of_conduction_states_at_300_K_per_cm3": 4.2e+18, "conduction_bottom_at": "Γ", "distance_to_the_next_conduction_band_eV": 0.36, "hole_mass_mₑ": 0.48, "hole_masses_by_direction_mₑ": {"along a": 0.21, "along b": 0.7, "along c": 24}, "hole_density_of_states_mass_mₑ": 1.2, "effective_density_of_valence_states_at_300_K_per_cm3": 3.2e+19, "valence_top_at": "Γ", "distance_to_the_next_valence_band_eV": 0.23}, "structure": {"origin_choice": 2, "cell": {"a": 4.794, "b": 7.475, "c": 6.993}, "sites": [["Cs", "2a", 0.25, 0.25, 0.1007], ["Li", "4e", 0.25, 0.0634, 0.5805], ["Sb", "2b", 0.25, 0.75, 0.3616]], "relaxed_in": "r²SCAN+rVV10", "starting_structure": "a calculated one, made by putting other elements into a structure from the Materials Project or the Crystallography Open Database and relaxing it with the learned potential PET-OMat"}, "ground_state": {"method": "r²SCAN+rVV10", "program": "dft", "energy_above_hull_meV_per_atom": 0, "magnetic_order": "none"}, "run_times": {"this_property": ["r²SCAN+rVV10 single point with band energies (8 atoms, 54 k-points, bands at 48 k-points): 11 s on 4 vCPUs (Intel Xeon).", "r²SCAN+rVV10 single point with band energies, 5 runs (8 atoms, 54 k-points): from 6 s (bands at 252 k-points) to 13 s (bands at 320 k-points) on 16 vCPUs, summing to 45 s.", "BoltzTraP2, band interpolation and Boltzmann transport (8 atoms, 4 bands, 651 irreducible k-points): 16 s on 4 vCPUs (Intel Xeon).", "Together these used 14 vCPU-minutes."]}}